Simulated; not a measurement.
{"formula": "RbHg5Br11", "space_group": "C2/m", "property": "orbital make-up of the electronic states", "method": {"name": "r²SCAN+rVV10, with Löwdin's projections of the states", "program": "our DFT code", "known_error": "In our tests on 61 crystals, our DFT code and VASP agreed within 0.05 eV on a centre and 1 point on a share nine times in ten, but another choice of orbitals often changes a share by 10 to 60% of itself, and typically moves a centre by 0.1 eV, or by 0.3 for an early metal's d and 0.7 for a metal's p."}, "notes": ["Our DFT code projects the states on free atoms' orbitals, made orthogonal by Löwdin's method, and our own script averages over energy, so counts and shares are approximate.", "A shell's centre is the mean energy of the middle 80% of its filled states, over all its element's atoms, and its marks are the means around their 10% and 90% points. Its count includes its share of the bonds, so a formally empty shell has one too.", "Energies are from the valence-band top, and states are counted down to −17 eV. A shell may have gaps between its marks, so its centre is a mean and needn't be a level. Weight in a distant band can pull a mark far out, and the centre too.", "The shares of the highest filled and the lowest empty state are means over any states that are degenerate with them. Those within 0.3 eV can differ, since a flatter band nearby can outweigh that state.", "These states are calculated without spin–orbit coupling, which would split Br 4p, Hg 5d and Rb 4p.", "The remaining notes are on the crystal's structure and ground state.", "The gap of a halide in r²SCAN+rVV10 is typically 25 to 35% too narrow, by our tests."], "caution": "Some of these results are doubtful; see the notes after them.", "values": {"filled_shells": {"Rb 4p": {"electrons_per_atom": 6.0, "centre_eV": -9.25, "lower_mark_eV": -9.3, "upper_mark_eV": -9.2}, "Hg 5d": {"electrons_per_atom": 9.9, "centre_eV": -5.63, "lower_mark_eV": -6.3, "upper_mark_eV": -4.6}, "Br 4p": {"electrons_per_atom": 5.5, "centre_eV": -1.42, "lower_mark_eV": -3.9, "upper_mark_eV": -0.3}}, "shares_within_0.3_eV_of_the_valence_band_top_percent": {"Br 4p": 93, "Hg 5d": 5, "the rest": 2}, "shares_within_0.3_eV_of_the_conduction_band_bottom_percent": {"Br 4p": 38, "Hg 5d": 5, "the rest": 58}, "shares_of_the_highest_filled_state_percent": {"Br 4p": 92, "Hg 5d": 6, "the rest": 2}, "shares_of_the_lowest_empty_state_percent": {"Br 4p": 35, "Hg 5d": 5, "the rest": 60}}, "structure": {"cell": {"a": 12.069, "b": 14.843, "c": 6.799, "beta": 118.24}, "sites": [["Rb", "2a", 0, 0, 0], ["Hg", "2b", 0, 0.5, 0], ["Hg", "8j", 0.1855, 0.1668, 0.6836], ["Br", "2c", 0, 0, 0.5], ["Br", "4i", 0.3526, 0, 0.5971], ["Br", "8j", 0.0757, 0.2214, 0.2935], ["Br", "8j", 0.2037, 0.3768, 0.9198]], "relaxed_in": "r²SCAN+rVV10", "starting_structure": "a calculated one from the Alexandria database"}, "ground_state": {"method": "r²SCAN+rVV10", "program": "our DFT code", "energy_above_hull_meV_per_atom": 1, "magnetic_order": "none"}, "notes_on_the_results": {"notes": ["The highest energy at which Rb 4p holds most of the states is −9.14 eV, and the next band begins 2.55 eV above that.", "The rest of the states lies in shells that aren't named, such as most elements' outer s, or in no orbital, as between the atoms. At the conduction-band bottom it is so large that the named shells are a poor description. Most metals' empty p shells aren't projected on, so their neighbours' counts and shares take in part of that weight."]}, "run_times": {"this_property": ["Our DFT code, r²SCAN+rVV10 single point with density of states (17 atoms, 45 k-points, 490-point k-mesh for the density of states): 84 s on 16 vCPUs (Intel Xeon)."]}}